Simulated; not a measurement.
{"formula": "Ag3Au3In", "space_group": "P6_3/m", "property": "Mössbauer parameters", "of": {"nucleus": "197Au"}, "method": {"name": "r²SCAN", "program": "dft", "known_error": "Those of linear gold(I) were 11 to 38% too small, and those of square-planar gold(III) up to 1.9 mm/s off, most of all where the measured one is near zero."}, "notes": ["Spin–orbit coupling is left out, which can move the gradients at and beside Au and In. In our tests it moved some heavy elements' by next to nothing, and Bi's in Bi₂Se₃ by over half."], "values": {"sites": {"Au": {"isomer_shift_mm_per_s": null, "quadrupole_splitting_mm_per_s": 0.2}}}, "structure": {"cell": {"a": 7.729, "c": 4.845}, "sites": [["Ag", "6h", 0.4742, 0.0985, 0.25], ["Au", "6h", 0.0514, 0.81, 0.25], ["In", "2c", "1/3", "2/3", 0.25]], "relaxed_in": "r²SCAN", "starting_structure": "a calculated one from the Alexandria database"}, "ground_state": {"method": "r²SCAN", "program": "dft", "energy_above_hull_meV_per_atom": 46, "magnetic_order": "none"}, "notes_on_the_results": {"notes": ["The parameters are for atoms at rest. Velocities are for the γ ray of 77.3 keV. The splitting has the sign of eQVzz, for the ground level's tabulated quadrupole moment Q of +547 mb (Stone, IAEA, INDC(NDS)-0833, 2021).", "At Au the isomer shift comes out as +0.33 mm/s.", "At Au, a coarser mesh of k-points changes the quadrupole splitting by 0.06 mm/s.", "So its gradient, in 10²¹ V/m², isn't given as a value: Vzz = +1.76 at right angles to c and η = 0.73.", "By Löwdin's projections in the DFT code, Au's d orbitals hold 9.77 electrons, and dxy + dx²−y² − (dxz + dyz)/2 − dz² is +0.02, with z along the axis of Vzz. These counts move charge from anions to cations, so they compare only between sites with like neighbours, and to about 0.03 electron. A positive imbalance makes Vzz more positive, but uneven p orbitals, which aren't counted, often outweigh it.", "The isomer shift is against a source in Pt, from the density at the nucleus by a straight line that is fitted to the measured shifts of 12 sites. It misses those by nearly a fifth of their range, so the shift isn't given as a value."]}, "run_times": {"this_property": ["r²SCAN single point with electric field gradients (14 atoms, 975 k-points): 78 s on 4 vCPUs (Intel Xeon).", "r²SCAN single point with electric field gradients on a coarser k-mesh as a check (14 atoms, 490 k-points): 26 s on 4 vCPUs (Intel Xeon).", "r²SCAN single point (14 atoms, 490 k-points): 11 s on 16 vCPUs (AMD EPYC).", "Together these used 9.9 vCPU-minutes."]}}